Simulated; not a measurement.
{"formula": "Pt2Te3", "space_group": "R-3m", "property": "vacancy", "of": {"defect": "Pt vacancy", "site": ["Pt", "6c", 0, 0, 0.1526], "charge": 0}, "method": {"name": "r²SCAN+rVV10 supercell, relaxed in a fixed cell", "program": "dft", "known_error": "In 25 pure metals the vacancy's energy was 0.3 eV from the measured one on average and up to 1.1 eV off; no alloy or metallic compound was checked, and of magnetic compounds only two oxides, whose O vacancies were 0.3 and 0.9 eV too high."}, "notes": ["It is in a supercell of 80 atoms that repeats every 10.6 Å.", "In the compound the chemical potential of Pt is at most its element's, and wherever it is lower, the vacancy costs less by as much.", "An element's sites are numbered in the order in which the structure lists them.", "The values leave out spin–orbit coupling."], "structure": {"cell": {"a": 4.012, "c": 51.682}, "sites": [["Pt", "6c", 0, 0, 0.0514], ["Pt", "6c", 0, 0, 0.1526], ["Te", "6c", 0, 0, 0.255], ["Te", "6c", 0, 0, 0.3585], ["Te", "6c", 0, 0, 0.4626]], "relaxed_in": "r²SCAN+rVV10", "starting_structure": "a calculated one from the Materials Project"}, "values": {"formation_energy_with_its_atom_put_in_its_element_eV": 2.17, "the_same_with_no_atom_moved_eV": 2.42, "element_as": "fcc Pt (space group Fm-3m)", "change_of_net_moment_muB": 0.0}, "ground_state": {"method": "r²SCAN+rVV10", "program": "dft", "energy_above_hull_meV_per_atom": 0, "magnetic_order": "none"}, "notes_on_the_results": {"notes": ["Of the sites that DFT relaxed, the cheapest is Pt2.", "Relaxing moves the nearest atoms: 3 Te by between 0.46 Å inwards and 0.03 Å outwards; 3 Pt by 0.07 Å inwards on average. The distances that shorten by 0.4 Å or more, to under 3.6 Å, are 4 Pt–Te from 3.53 to 3.05 Å and 1 Te–Te from 4.01 to 3.52 Å.", "The final run's finer k-points raised the vacancy's energy by 0.13 eV, which is included. A learned potential (PET-OMat) gave DFT its first guesses. It also pushed the atoms around this vacancy to look for other minima, and the lowest that it reached in that way led DFT to a higher form. From the undistorted crystal, DFT reached the same energy. Also relaxed: Pt2 from a pushed guess, 0.27 eV higher (its largest move is Pt's 1.38 Å and its shortest new contact is Pt–Te at 2.65 Å); Pt1, 0.45 eV higher (its largest move is Te's 0.14 Å). That comparison is only on the relaxation's coarser k-points.", "The remaining notes are on the crystal's structure and ground state.", "The crystal's relaxation began in space group C2/m with 10 atoms in the primitive cell, and ended within 0.03 Å of the higher symmetry of space group R-3m."]}, "run_times": {"this_property": ["The learned potential PET-OMat, relaxations of a supercell with a vacancy (79 atoms, 2 defect positions): 44 s on 16 vCPUs (AMD EPYC).", "r²SCAN+rVV10 relaxation in a fixed cell, 5 runs (8 k-points): from 97 s (80 atoms, 4 steps) to 4.3 min (79 atoms, 9 steps) on 16 vCPUs (AMD EPYC), summing to 14 min.", "r²SCAN+rVV10 single point, 12 runs: from 32 s (10 atoms, 768 k-points) to 6.6 min (79 atoms, 96 k-points) on 16 vCPUs (AMD EPYC), summing to 31 min.", "r²SCAN+rVV10 single point (10 atoms, 64 k-points): 17 s on 4 vCPUs (AMD EPYC).", "Together these used 12 vCPU-hours.", "Its runs, timed or not, include those on the perfect crystal, but not any shared ones behind its element's energy."]}}